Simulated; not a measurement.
{"formula": "Lu3Au3Sb4", "space_group": "I-43d", "property": "lattice thermal conductivity", "of": {"temperature_K": 300}, "method": {"name": "the phonons' Boltzmann equation with three-phonon, four-phonon and isotope scattering, and wave-like tunnelling between branches, on forces from r²SCAN", "program": "The DFT code, phono3py 4.13 and FourPhonon 1.3, with our own scripts for the force constants", "known_error": "In our test of r²SCAN near 300 K on 44 crystals that are bonded in three dimensions, it lay typically 13% above single crystals' measured values and 50% above polycrystals', and one in ten was off by a factor of 2."}, "notes": ["The crystal is taken as perfectly ordered, and any mixing of its elements on one kind of site, as in a solid solution, would usually lower the conductivity, and greatly if their masses differ widely.", "The conductivity is a mean over directions, for the perfect lattice as it is at 0 K, whether or not that survives to this temperature.", "The force constants were fitted to the forces in 50 randomly displaced supercells, with Born charges found by perturbation theory with r²SCAN.", "The strongest bonds set the cubic forces' share, which says little of a loosely held atom.", "The carriers' medians are weighted by the heat that each mode carries, and that of the free path needn't be the product of the other two. These medians follow whichever modes still carry the heat, so more scattering can raise them.", "Branches are counted from the lowest at each wavevector.", "The phonons' mesh has 343 wavevectors, and a listed mode's share of the heat is that of all its equivalent wavevectors together. The modes nearest Γ also stand for the longer waves that the mesh misses, so their shares, and those of the lowest frequencies, depend on the mesh.", "Tunnelling between branches is in the conductivity, and is left out of the shares of the heat and of the medians.", "Wavevectors q are in the reciprocal axes of the conventional cell.", "The values leave out spin–orbit coupling."], "caution": "The crystal's structure or ground state is in some doubt; see the notes after the results.", "structure": {"cell": {"a": 9.793}, "sites": [["Lu", "12a", 0.375, 0, 0.25], ["Au", "12b", 0.875, 0, 0.25], ["Sb", "16c", 0.0888, 0.0888, 0.0888]], "relaxed_in": "r²SCAN", "starting_structure": "a calculated one from the Materials Project"}, "values": {"conductivity_W_per_m_K": 0.96, "isotopically_pure_conductivity_W_per_m_K": 1.0, "conductivity_in_100_nm_grains_W_per_m_K": 0.7, "frequency_below_which_heat_is_carried_in_100_nm_grains_cm-1": {"50%": 30, "90%": 93}, "percent_of_heat_by_the_lowest_three_branches_in_100_nm_grains": 69, "lattice_thermal_diffusivity_mm2_per_s": 0.56, "isochoric_heat_capacity_MJ_per_m3_K": 1.72, "heat_carriers": {"median_free_path_nm": 37, "median_speed_km_per_s": 1.6, "median_lifetime_ps": 20, "percent_of_heat_capacity_that_carries_half_the_heat": 0.33}, "frequency_below_which_heat_is_carried_cm-1": {"50%": 24, "90%": 72}, "percent_of_heat_by_frequency_cm-1": {"0 to 20": 27, "20 to 40": 51, "40 to 60": 5, "60 to 80": 8, "80 to 100": 3, "100 to 120": 2, "over 120": 4}, "percent_of_heat_by_branch": {"1": 27, "2": 25, "3": 26, "4": 1, "5": 1, "6": 1, "7 to 60": 19}, "modes_that_carry_the_most_heat": [{"branch": 3, "at": "q = (1/7, 1/7, 0)", "equivalent_wavevectors": 12, "frequency_cm-1": 24, "speed_km_per_s": 3.3, "lifetime_ps": 22, "percent_of_heat": 15.9}, {"branch": 1, "at": "q = (1/7, 1/7, 0)", "equivalent_wavevectors": 12, "frequency_cm-1": 13, "speed_km_per_s": 1.8, "lifetime_ps": 67, "percent_of_heat": 14.0}, {"branch": 2, "at": "q = (1/7, 1/7, 0)", "equivalent_wavevectors": 12, "frequency_cm-1": 13, "speed_km_per_s": 1.9, "lifetime_ps": 41, "percent_of_heat": 9.5}, {"branch": 2, "at": "q = (2/7, 1/7, 1/7)", "equivalent_wavevectors": 24, "frequency_cm-1": 22, "speed_km_per_s": 1.6, "lifetime_ps": 24, "percent_of_heat": 5.9}, {"branch": 3, "at": "q = (2/7, 0, 0)", "equivalent_wavevectors": 6, "frequency_cm-1": 33, "speed_km_per_s": 3.1, "lifetime_ps": 18, "percent_of_heat": 4.8}, {"branch": 3, "at": "q = (2/7, 1/7, 1/7)", "equivalent_wavevectors": 24, "frequency_cm-1": 39, "speed_km_per_s": 2.2, "lifetime_ps": 9.1, "percent_of_heat": 4.5}, {"branch": 1, "at": "q = (2/7, 1/7, 1/7)", "equivalent_wavevectors": 24, "frequency_cm-1": 21, "speed_km_per_s": 1.5, "lifetime_ps": 20, "percent_of_heat": 4.4}, {"branch": 2, "at": "q = (3/7, 2/7, 1/7)", "equivalent_wavevectors": 48, "frequency_cm-1": 31, "speed_km_per_s": 1.2, "lifetime_ps": 9.6, "percent_of_heat": 2.3}], "heat_capacity_weighted_anharmonic_linewidth_percent_of_frequency": 1.9, "cubic_forces_at_classical_thermal_displacements_percent_of_harmonic": 20, "four_phonon_percent_of_heat_carrying_phonons_scattering": 6, "tunnelling_percent_of_conductivity": 13}, "ground_state": {"method": "r²SCAN", "program": "dft", "energy_above_hull_meV_per_atom": 0, "magnetic_order": "none"}, "notes_on_the_results": {"notes": ["The conductivity would be 6% higher without four-phonon scattering, and 1% higher in the relaxation-time approximation.", "Our own correction for the longest sound waves, which phono3py's mesh samples poorly, gives 18% of the conductivity.", "The grains' walls are taken to scatter every phonon. The conductivity in grains includes 0.12 W/(m K) of tunnelling, which was calculated again with the walls' scattering added to the modes' widths.", "Tunnelling isn't calculated again for the mean values without four-phonon scattering and with one isotope of each element, but is held at 0.12 W/(m K).", "By the fitted force constants, the lowest optical mode at Γ is 47 cm⁻¹, with 51% of its kinetic energy on Au, 38% on Lu and 11% on Sb; and the lowest mode of the waves that double the cell, at N, is 36 cm⁻¹, moving the atoms mostly across the wavevector, with 46% of its kinetic energy on Au, 36% on Lu and 18% on Sb. Under 40 cm⁻¹ the fit can be off by tens of cm⁻¹, and can hide a weak instability. A mode can be low because its atoms are heavy, so these shares needn't show which atom is held most loosely.", "A separate calculation of its harmonic spectrum, by frozen waves, found no imaginary mode at its own wavevectors.", "The remaining notes are on the crystal's structure and ground state.", "Without spin–orbit coupling, a narrow gap in r²SCAN of a compound of Sb, Te, Hg or Tl can be too wide as well as too narrow."]}, "run_times": {"this_property": ["Drawing of randomly displaced supercells: 2 s on 4 vCPUs (AMD EPYC).", "r²SCAN single point, 54 runs: from 15 s (60 atoms, 4 k-points) to 2.1 min (100 atoms, 9 k-points) on 16 vCPUs, summing to 36 min.", "r²SCAN DFPT permittivity and Born charges with their ground state (20 atoms, 4×4×4 k-mesh, further k-points of its own for the field's response): 77 s on 16 vCPUs (AMD EPYC).", "phono3py and FourPhonon, phonon Boltzmann transport with three-phonon scattering and randomly sampled four-phonon processes, after a fit of force constants to given forces (20 atoms, 343 three-phonon q-points): 80 s on 16 vCPUs (AMD EPYC).", "Together these used 10 vCPU-hours."]}}